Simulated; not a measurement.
{"formula": "Rh2SiSb", "space_group": "P2_1/m", "property": "electric field gradients and quadrupole couplings", "method": {"name": "r²SCAN", "program": "dft", "known_error": "In our tests on 74 crystals, 83 quadrupole couplings of various elements lay typically 10% from the measured ones, and within 25% four times in five, though small ones can be far off."}, "notes": ["The gradients are for atoms at rest. Vzz is the tensor's principal value of largest size. A coupling is the size of eQVzz/h, for the isotope's tabulated quadrupole moment Q (Stone, IAEA, INDC(NDS)-0833, 2021). A site's number counts its element's sites in the structure's order.", "Spin–orbit coupling is left out, which can move the gradients at and beside Sb. In our tests it moved some heavy elements' by next to nothing, and Bi's in Bi₂Se₃ by over half."], "caution": "Some of these results are doubtful; see the notes after them.", "values": {"sites": {"Rh1": {"Vzz_1e21_V_per_m2": 5.5, "asymmetry": 0.93}, "Rh2": {"Vzz_1e21_V_per_m2": 1.94, "asymmetry": 0.72}, "Si": {"Vzz_1e21_V_per_m2": -2.46, "asymmetry": 0.93}, "Sb": {"Vzz_1e21_V_per_m2": -12.9, "asymmetry": 0.99, "isotope": "121Sb", "quadrupole_coupling_size_MHz": 169, "highest_NQR_line_MHz": 44.8}}}, "structure": {"cell": {"a": 5.585, "b": 3.671, "c": 6.391, "beta": 89.92}, "sites": [["Rh", "2e", 0.0061, 0.25, 0.2657], ["Rh", "2e", 0.4964, 0.25, 0.1802], ["Si", "2e", 0.8072, 0.25, 0.9246], ["Sb", "2e", 0.2985, 0.25, 0.5871]], "relaxed_in": "r²SCAN", "starting_structure": "a calculated one from the Open Quantum Materials Database"}, "ground_state": {"method": "r²SCAN", "program": "dft", "energy_above_hull_meV_per_atom": 73, "magnetic_order": "none"}, "notes_on_the_results": {"notes": ["By Löwdin's projections, Sb's p orbital along the axis of Vzz holds 1.14 electrons, and the two across it 1.04 each on average. These counts move charge from anions to cations, so they compare only between sites with like neighbours, and to about 0.03 electron. In our tests an imbalance of under 0.2 electron followed the gradient poorly.", "At Rh1, Rh2 and Si, a coarser mesh of k-points may change the gradient by up to a quarter, or by 0.04 × 10²¹ V/m² where it is small.", "Where the asymmetry is near 1, Vzz's sign and axis say little."]}, "run_times": {"this_property": ["r²SCAN single point with electric field gradients, 2 runs (8 atoms): 17 s (1,344 k-points) and 32 s (2,880 k-points) on 16 vCPUs (AMD EPYC).", "r²SCAN single point (8 atoms, 672 k-points): 13 s on 16 vCPUs (AMD EPYC).", "Together these used 17 vCPU-minutes."]}}